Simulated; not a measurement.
{"formula": "C12H28N6NiS2", "space_group": "P-1", "property": "magnetic ground state among collinear orders", "method": {"name": "r²SCAN+rVV10", "program": "dft", "known_error": "On insulators without a U in our tests, it told rightly whether a magnet has a net moment or is an antiferromagnet in 124 of 135, missed measured ordered moments by 0.4 μB on average, and gave an order to 9 of 22 that really have none. Its competing phases and elements may have used any of our builds. Put on one zero, their energies agreed within 0.13 meV per atom in nine of ten, but about one magnetic run in fifty ended in another state."}, "notes": ["The moments are spins alone, and a site's is that within a sphere whose radius is about 0.4 of its atom's shortest bond.", "A label such as N2 counts that element's sites, in the structure's order.", "Without a U, the gap in r²SCAN+rVV10 of a compound with moments on an open d shell can be several times too narrow."], "caution": "Some of these results are doubtful; see the notes after them.", "values": {"magnetic_order": "ferromagnetic", "kind_of_order_is_decided_in_this_method": false, "net_moment_μB_per_formula_unit": 2.0, "magnetisation_T": 0.056, "site_moments_μB": {"N2": 0.05, "Ni": 1.59}, "list_of_orders": [{"order": "spins opposed in all of the Ni–Ni pairs at 6.82 Å, all at 7.49 Å and all at 9.44 Å", "energy_meV_per_magnetic_atom": -0.4}, {"order": "spins opposed in none of the Ni–Ni pairs at 6.82 Å, all at 7.49 Å and all at 9.44 Å", "energy_meV_per_magnetic_atom": -0.4}, {"order": "spins opposed in all of the Ni–Ni pairs at 6.82 Å, all at 7.49 Å and none at 9.44 Å", "energy_meV_per_magnetic_atom": -0.3}, {"order": "spins opposed in none of the Ni–Ni pairs at 6.82 Å, all at 7.49 Å and none at 9.44 Å", "energy_meV_per_magnetic_atom": -0.3}, {"order": "parallel spins", "energy_meV_per_magnetic_atom": 0}]}, "structure": {"cell": {"a": 6.819, "b": 7.492, "c": 9.441, "alpha": 105.22, "beta": 105.84, "gamma": 105.49}, "sites": [["N", "2i", 0.0377, 0.7273, 0.973], ["N", "2i", 0.1807, 0.1117, 0.2762], ["N", "2i", 0.2752, 0.1113, 0.9614], ["H", "2i", -0.0106, 0.8569, 0.3012], ["H", "2i", 0.0717, 0.8477, 0.6513], ["H", "2i", 0.0458, 0.5196, 0.4063], ["H", "2i", 0.1315, 0.502, 0.8527], ["H", "2i", 0.1063, 0.3683, 0.0346], ["H", "2i", 0.1544, 0.744, 0.0747], ["H", "2i", 0.1941, 0.2984, 0.4907], ["H", "2i", 0.2516, 0.7399, 0.8519], ["H", "2i", 0.2346, 1.0095, 0.4674], ["H", "2i", 0.2505, 0.8587, 0.2962], ["H", "2i", 0.2371, 0.5073, 0.3177], ["H", "2i", 0.4403, 0.3382, 0.2713], ["H", "2i", 0.4797, 0.1121, 0.2569], ["H", "2i", 0.5046, 0.2728, 0.4431], ["Ni", "1a", 0, 0, 0], ["C", "2i", 0.0985, 0.6342, 0.842], ["C", "2i", 0.079, 0.4201, 0.3159], ["C", "2i", 0.0925, 0.2446, 0.3642], ["C", "2i", 0.1612, 0.9484, 0.3377], ["C", "2i", 0.3695, 0.1985, 0.8983], ["C", "2i", 0.4151, 0.2161, 0.3147], ["S", "2i", 0.509, 0.6846, 0.1948]], "relaxed_in": "r²SCAN+rVV10", "starting_structure": "a measured one from the Crystallography Open Database"}, "ground_state": {"method": "r²SCAN+rVV10", "program": "dft", "energy_above_hull_meV_per_atom": 129}, "notes_on_the_results": {"notes": ["By their coarse meshes of k-points, the list's energies can be several meV off.", "The lowest orders that were compared lie within 1 meV per magnetic atom of each other, so in this method the crystal would order only below about 10 K, if at all, unless other pairs of spins couple more strongly.", "The crystal's relaxation moved far from the starting structure.", "Its volume ends 11% smaller and its cell's b ends 9% shorter than in the measured structure from which it began. The calculation leaves out thermal and zero-point expansion.", "The magnetic order is undecided, since the lowest states are too close to rank with confidence. One of them has opposed spins and no net moment, and the values are for another.", "No state is clearly lower than this one, of those found from 13 collinear starts. The list's distances and energies, per Ni, are from rougher runs with fewer k-points, on the structure relaxed from parallel spins. With the full k-points, and relaxed only where that promised a gain, the best other state lies 0.4 meV per Ni lower. That is so slight that parallel spins are shown by convention. The gap depends on the order: in r²SCAN+rVV10 and on the same k-points, another state, with opposed spins and no net moment, has a gap that is 0.08 eV wider. The list leaves out further states, from −0.2 up.", "Removing the spin costs 1.5 eV with no atom moved, so that wasn't relaxed."]}}